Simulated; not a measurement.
{"step": "Mo(acac)* + O* → Mo* + CH3C(O)2CHC(CH3)O*", "abbreviations": {"acac": "acetylacetonate, C5H7O2"}, "face": "Mo(110)", "about": "Part of a network of reactions for the thermal atomic layer deposition of Mo on itself. The slab was cut from the crystal at rev-vdW-DF2's lattice (a = 3.149 Å), and is 6.7 Å thick, with its lowest 50% of atoms held. In rev-vdW-DF2's tests of this slab with Cl, CO and an adatom, a finer k-mesh than the energies' moved an energy of adsorption by up to 0.03 eV (1.5%), a wider cell (where the site was the same) by 0.02 eV (0.8%), and more held layers by 0.02 eV (0.9%), where the percentages are of those energies' mean size. ", "method": "Plane-wave PAW DFT in our DFT code. rev-vdW-DF2 made the structures and vibrations, from starts that learned potentials proposed, and r²SCAN+rVV10, optB88-vdW and RPBE are single points on those structures. optB88-vdW is close kin to rev-vdW-DF2, so their agreement shows little, and RPBE has no dispersion, so it binds large fragments too weakly. A star marks what is adsorbed. Each fragment is alone in its cell on a clean face, where a film that grows is crowded and rough. Energies are electronic, with no zero-point energy unless they say so. The slab is Mo64, with its lowest 32 atoms held, in a cell of 1.12 nm² by 25 Å, with a dipole correction. Its k-mesh is 2×2 shifted for structures and 3×3 for energies, which are extrapolated from a Gaussian smearing of 0.2 eV. Each energy had a search for lower electronic states. rev-vdW-DF2's also tested for a magnet, and the other methods have spin only where it found one. Wavenumbers are with the slab held still, so by the reduced mass the stretch of a bond to one of its atoms is too low, by up to about half where that atom is much the lighter. Reactants and products are each at their lowest found, and apart, from runs that aren't among those timed here. Atoms count as bonded within 1.22 times the sum of their covalent radii plus 0.1 Å, and hollows of different stacking aren't told apart.", "search": "The learned potential PET-MAD began 64 scans, and refined the lowest. Another learned potential climbed from 32 copies of the lowest tops. A second search began from a low pose of Mo(acac)* that DFT had relaxed. DFT tried 3 of the lowest paths, and a lower one may exist. Moves between sites and conformers are taken to be faster than the step. One calculator jumped between all these structures, which is the likely cause of any warning on its trajectory's energy.", "known_errors": ["Against 15 barriers of small molecules on Ru, Rh, Ir and NiAl, derived from measurements (three are those of functionals that match molecular beams, one of them RPBE), the mean absolute error was 0.41 eV (46% of the mean size) in rev-vdW-DF2, 0.50 (55%) in r²SCAN+rVV10, 0.35 (39%) in optB88-vdW and 0.16 (18%) in RPBE. On average rev-vdW-DF2 put the 7 from the gas 0.56 eV (77%) too low, the 5 splittings on the surface 0.29 eV (31%) too low and the 3 recombinations 0.28 eV (22%) too high. In rev-vdW-DF2, 29 differences between them of over 0.2 eV (0.87 on average) were 58% off, and 86% had the right sign. So rev-vdW-DF2 missed our pass mark (0.2 eV and 25%, with differences under 50% off and 85% right in sign). RPBE met it. Trends between faces are barely tested. No measured case had a halogen, a precursor or a large ligand, or was on Mo or a silicide.", "In all 26 whole reactions that were checked against tabulated enthalpies (of metal halides, carbonyls and RuO₄), all four methods put the way from the gaseous precursor to the film too far uphill, by a mean 1.6 to 1.9 eV a molecule (47% to 57% of the mean size). Their spread doesn't show this error, and how it's shared among the steps is unknown.", "A random 162 steps were searched again on PET-MAD alone, about three times as hard and from another seed. In rev-vdW-DF2 its top was over 0.1 eV lower (about 14% of a typical barrier) in 24, and that much higher in 11. Only 10 of the lower ones were converged saddles that lead to the products, and those were at most 0.5 eV lower.", "As a test of the program alone, VASP made r²SCAN+rVV10 single points on the same structures for 1099 steps of smaller fragments without spin. Its barriers differed from our DFT code's by a mean 0.004 eV (0.6% of their mean size), and by at most 0.03."], "outcome": "On the lowest proposed path DFT couldn't converge this step's saddle, so the barrier is only an estimate, which may be too high or too low. The top is no stationary point: DFT relaxed it with its reacting coordinates held where PET-MAD's path was highest, and with springs on any other bond within the adsorbate that was about to part. ", "reaction_energy_eV": {"rev-vdW-DF2": 1.17, "r²SCAN+rVV10": 1.12, "optB88-vdW": 1.17, "RPBE": 1.37, "range": "0.25 eV, 21% of their mean size (0.05 eV without RPBE)", "signs": "agree"}, "in_rev-vdW-DF2": {"apart": {"Mo(acac)*": "Mo to 4 Mo; C to 1 Mo (×2); O to 2 Mo; C to 2 Mo", "O*": "O to 3 Mo", "Mo*": "Mo to 4 Mo", "CH3C(O)2CHC(CH3)O*": "C to 2 Mo (×2); O to 2 Mo (×2); O to 3 Mo"}, "at_the_top": {"bonds_to_the_slab_Å": {"Mo1–Mo(s)": [2.38, 2.42, 2.65, 3.03], "O7–Mo(s)": [2.12], "C8–Mo(s)": [2.38, 2.44], "C10–Mo(s)": [2.2], "O15–Mo(s)": [2.05, 2.25], "O16–Mo(s)": [2.06, 2.08, 2.1]}, "own_bonds_Å": {"C2–C6": 1.5, "C6–O7": 1.28, "C6–C8": 1.5, "C8–C10": 1.52, "C10–C11": 1.51, "C10–O15": 1.41}, "bader_charge_e": -2.44, "bader_charges_e": {"Mo1": -0.13, "C2": 0.04, "C6": 0.83, "O7": -1.14, "C8": -0.33, "C10": 0.26, "C11": 0.03, "O15": -1.06, "O16": -1.07}, "work_function_eV": {"clean": 4.84, "with_it": 3.97}, "d_band_centre_of_the_bonded_atoms_when_clean_eV": -0.21, "largest_move_of_a_slab_atom_Å": 0.39}}, "run_times": ["a search for a fragment's poses with the learned potential PET-MAD (79 atoms): 266 s on 16 vCPUs (AMD EPYC).", "a search for a step's saddles with the learned potential PET-MAD, 2 runs (80 atoms): 2,862 to 4,256 s each on 16 vCPUs (AMD EPYC, Intel Xeon).", "rev-vdW-DF2 search for a saddle and its ends in our DFT code, with the learned potential PET-MAD choosing the steps, 2 runs (80 atoms): 4,176 to 4,327 s each on 16 vCPUs (AMD EPYC).", "rev-vdW-DF2 relaxation of a slab in our DFT code (64 atoms): 29 s on 16 vCPUs (AMD EPYC).", "rev-vdW-DF2 single point on a slab in our DFT code, with a search for lower electronic states, 3 runs (64 to 80 atoms): 20 to 451 s each on 16 vCPUs (AMD EPYC, Intel Xeon).", "r²SCAN+rVV10 single point on a slab in our DFT code, with a search for lower electronic states, 2 runs (64 to 80 atoms): 166 to 449 s each on 16 vCPUs (AMD EPYC, Intel Xeon).", "optB88-vdW single point on a slab in our DFT code, with a search for lower electronic states, 2 runs (64 to 80 atoms): 41 to 80 s each on 16 vCPUs (AMD EPYC, Intel Xeon).", "RPBE single point on a slab in our DFT code, with a search for lower electronic states, 2 runs (64 to 80 atoms): 45 to 65 s each on 16 vCPUs (AMD EPYC, Intel Xeon).", "searches for saddles and their ends with a learned potential, and not DFT (80 atoms): 7 s on one shared H100.", "rev-vdW-DF2 relaxation of a held top in our DFT code, with the learned potential PET-MAD choosing the steps (80 atoms): 114 s on 16 vCPUs (AMD EPYC).", "rev-vdW-DF2 force constants of an adsorbate by finite differences in our DFT code, 3 runs (80 atoms): 852 to 961 s each on 16 vCPUs (AMD EPYC, Intel Xeon)."]}